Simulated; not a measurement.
{"formula": "K3Sb", "space_group": "Fm-3m", "property": "point defect", "of": {"defect": "Sb vacancy"}, "method": {"name": "HSE06 supercell at one k-point, with the atoms held where r²SCAN+rVV10 left them after a search in PBEsol, and corrected for its size", "program": "VASP 6.6.1, with our DFT code for the band gap and the permittivities, and pydefect 0.10.1 for the correction", "known_error": "Seven anion vacancies' levels were 0.5 eV from measured ones on average."}, "notes": ["Charges from +3 to −1 were calculated, in a supercell of 48 atoms whose images lie 11.9 Å apart. There, at one mean-value k-point, away from Γ, VASP relaxed twelve defect structures with PBEsol, and then, with r²SCAN+rVV10, the best at each charge that the defect held. A relaxation stops, often at its first step in the second functional, once it is predicted to gain under 4 meV more in the first or 8 meV in the second, and that gain is counted. One that runs out of steps may have up to 50 meV left. The size correction (after Kumagai and Oba) uses a static permittivity of 14.3.", "A shallow level's depth isn't the hybrid's own, since the model takes its mass and permittivity from the study in r²SCAN.", "The remaining notes are on the crystal's structure and ground state.", "The gap in r²SCAN+rVV10 is typically 20 to 30% too narrow, by our tests.", "With spin–orbit coupling a gap in r²SCAN+rVV10 is usually too narrow, so it needn't be nearer the real one than the gap without."], "caution": "Some of these results are doubtful; see the notes after them.", "values": {"host_band_gap_eV": 1.47, "stable_charges": [2, 1, 0], "transition_levels": [{"charges": "+2/+1", "above_valence_band_eV": 0.66, "below_conduction_band_eV": 0.81}, {"charges": "+1/0", "above_valence_band_eV": 1.46, "below_conduction_band_eV": 0.01, "kind": "shallow donor"}]}, "structure": {"cell": {"a": 8.382}, "sites": [["K", "4a", 0, 0, 0], ["K", "8c", 0.25, 0.25, 0.25], ["Sb", "4b", 0.5, 0.5, 0.5]], "relaxed_in": "r²SCAN+rVV10", "starting_structure": "a measured one from the Crystallography Open Database"}, "ground_state": {"method": "r²SCAN+rVV10", "program": "our DFT code", "energy_above_hull_meV_per_atom": 0, "magnetic_order": "none"}, "notes_on_the_results": {"notes": ["VASP then ran HSE06 on four of the defect's structures and on the perfect cell, with the atoms held. Those are the states that were stable in r²SCAN or might become so, and the hybrid hasn't tested any other charge. The valence-band top is the perfect cell's highest level, moved by r²SCAN's step from its k-point to the true top, and the gap of 1.5 eV is HSE06's by our DFT code. These values leave out spin–orbit coupling, which narrows the ground state's gap by 0.13 eV.", "As the Fermi level rises through the gap, the defect's charge goes from +2 to +1, then 0. (+2/+1) lies 0.66 eV above the valence-band top and 0.81 eV below the conduction-band bottom. (+1/0) is shallow: no deeper state of its electron was found, and a hydrogen-like model with a calculated band mass of 0.18 free-electron masses binds it by roughly 0.012 eV. No negative state was found to be stable in the gap.", "Counting from the valence-band top, the study from r²SCAN+rVV10's energies, in the same gap, has (+2/+1) at 0.69 eV; (+1/0) shallow, about 0.012 eV from the conduction-band bottom by a hydrogen-like model.", "At a charge of +2, with one unpaired electron, its 14 nearest K (at first 3.63 to 4.19 Å away) move by up to 0.4 Å outwards. At a charge of +1, its 14 nearest K (at first 3.63 to 4.19 Å away) move by up to 0.3 Å outwards.", "No search was made for a distortion that traps its electron on the host's atoms, and one so light is taken to stay free.", "Another form of this crystal is 1 meV per atom lower, so this one may be unstable to a distortion that this supercell can't hold."]}, "run_times": {"this_property": ["Our DFT code, r²SCAN single point, 2 runs (4 atoms): 6 s (4×4×4 k-mesh) and 6 s (7×7×7 k-mesh) on 4 vCPUs (AMD EPYC).", "Our DFT code, r²SCAN single point with band energies, 2 runs (4 atoms, 4×4×4 k-mesh): 5 s (bands at 2 k-points) and 7 s (bands at 32 k-points) on 4 vCPUs (AMD EPYC).", "Our DFT code, HSE06 single point (4 atoms, 5×5×5 k-mesh): 11 s on 16 vCPUs (AMD EPYC).", "Our DFT code, r²SCAN single point with band energies (4 atoms, 5×5×5 k-mesh, bands at 4 k-points): 5 s on 4 vCPUs (AMD EPYC).", "Our DFT code, r²SCAN DFPT Γ-point phonons, permittivity and Born charges with their ground state (4 atoms, 6×6×6 k-mesh, further k-points of its own for the field's response): 28 s on 4 vCPUs (AMD EPYC).", "pydefect, finite-size charge corrections, 17 runs: 2 to 3 s each on 4 vCPUs, summing to 41 s.", "Its runs, timed or not, include those on the perfect crystal, and the semilocal search for the defect's structures."]}}